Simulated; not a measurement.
{"formula": "C12H9Br2NO2S", "space_group": "P-1", "property": "effective masses", "method": {"name": "r²SCAN+rVV10 without spin–orbit coupling or phonons, as the bare bands' conductivity masses, averaged over each edge's carriers at 300 K", "program": "The DFT code and BoltzTraP2 26.3.1"}, "notes": ["A carrier's mass is the harmonic mean over directions.", "The distance to the next band is the least at one k-point, among the states within 0.1 eV of the edge.", "A density-of-states mass gives the effective density of states at 300 K, and can lie under the conductivity mass where a band isn't parabolic.", "Values are capped at 50 mₑ. A heavier mass is only rough, and the interpolation's noise can make it far too light.", "The remaining notes are on the crystal's structure and ground state.", "In a crystal of molecules, the gap in r²SCAN+rVV10 was typically 35 to 45% narrower than by G₀W₀ in our tests."], "values": {"electron_mass_mₑ": 9.8, "electron_masses_by_direction_mₑ": {"at 12° from the normal to the ac plane": 4.6, "at 5° from c": 16, "at 7° from the normal to the bc plane": 35}, "electron_density_of_states_mass_mₑ": 8.3, "effective_density_of_conduction_states_at_300_K_per_cm3": 6e+20, "conduction_bottom_at": "Γ", "distance_to_the_next_conduction_band_eV": 0.16, "hole_mass_mₑ": 11, "hole_masses_by_direction_mₑ": {"at 3° from a": 4.8, "at 5° from the normal to the ac plane": 19, "at 6° from c": "over 50"}, "hole_density_of_states_mass_mₑ": 8.1, "effective_density_of_valence_states_at_300_K_per_cm3": 5.8e+20, "valence_top_at": "Γ", "distance_to_the_next_valence_band_eV": 0.03}, "structure": {"cell": {"a": 7.776, "b": 8.35, "c": 10.303, "alpha": 78.63, "beta": 84.92, "gamma": 72.6}, "sites": [["C", "2i", 0.0389, 0.3763, 0.1688], ["C", "2i", 0.0826, 0.7714, 0.0122], ["C", "2i", 0.0998, 0.1798, 0.0132], ["C", "2i", 0.1432, 0.5766, 0.8576], ["C", "2i", 0.1584, 0.2556, 0.1028], ["C", "2i", 0.2034, 0.6494, 0.9483], ["C", "2i", 0.189, 0.9211, 0.6061], ["C", "2i", 0.2135, 0.0785, 0.5522], ["C", "2i", 0.249, 0.7923, 0.5314], ["C", "2i", 0.2966, 0.1105, 0.4297], ["C", "2i", 0.3283, 0.8225, 0.4064], ["C", "2i", 0.3542, 0.9819, 0.353], ["H", "2i", 0.0899, 0.4349, 0.2359], ["H", "2i", 0.1306, 0.8252, 0.0842], ["H", "2i", 0.1253, 0.898, 0.7028], ["H", "2i", 0.1963, 0.0878, 0.962], ["H", "2i", 0.2385, 0.4805, 0.8094], ["H", "2i", 0.232, 0.6674, 0.5697], ["H", "2i", 0.3203, 0.2328, 0.3941], ["H", "2i", 0.3448, 0.6102, 0.9704], ["H", "2i", 0.5313, 0.0864, 0.825], ["O", "2i", 0.4228, 0.3206, 0.1985], ["O", "2i", 0.4896, 0.1699, 0.0075], ["N", "2i", 0.439, 0.0103, 0.2279], ["S", "2i", 0.3905, 0.1995, 0.1294], ["Br", "2i", 0.1304, 0.2596, 0.6493], ["Br", "2i", 0.3985, 0.6414, 0.3093]], "relaxed_in": "r²SCAN+rVV10", "starting_structure": "a measured one from the Crystallography Open Database"}, "ground_state": {"method": "r²SCAN+rVV10", "program": "dft", "energy_above_hull_meV_per_atom": 306, "magnetic_order": "none"}, "notes_on_the_results": {"notes": ["Holes, whose edge lies at Γ: 4.84 mₑ at 3° from a, 19.4 at 5° from the normal to the ac plane and 65 at 6° from c, with a harmonic mean of 11.0. Their density-of-states mass, with all bands and valleys, is 8.11 mₑ. At the edge's own wavevector, the next band lies 0.18 eV lower. Among the states within 0.1 eV of the edge, that vertical distance falls to about 0.03 eV.", "The remaining notes are on the crystal's structure and ground state.", "Its volume ends 7% smaller than in the measured structure from which it began. The calculation leaves out thermal and zero-point expansion."], "on_the_method": {"known_error": "We have no test on crystals of molecules or on bands as narrow as its electrons' and holes', whose masses depend strongly on the functional, and whose real carriers often hop as small polarons."}}, "run_times": {"this_property": ["r²SCAN+rVV10 single point with band energies, 4 runs (54 atoms, 18 k-points): from 25 s (bands at 46 k-points) to 2.7 min (bands at 320 k-points) on 16 vCPUs (Intel Xeon), summing to 5.7 min.", "BoltzTraP2, band interpolation and Boltzmann transport (54 atoms, 6 bands, 306 irreducible k-points): 3 s on 4 vCPUs (AMD EPYC).", "Together these used 91 vCPU-minutes."]}}